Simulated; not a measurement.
{"guest": "F", "face": "IrAl(110)", "about": "F on the face and between the atoms under it. That bears on whether it gathers at the face of a growing film of IrAl, or is buried in it. The face was cut from the crystal with a = 3.01 Å, with Al and Ir outermost.", "coverage": "1 F atom in the cell, or 2.0 on each nm²", "method": "Plane-wave PAW DFT in VASP 6.6.1, with its usual datasets at 450 eV. rev-vdW-DF2 made the structures, from the proposals of the learned potential PET-MAD. RPBE, BEEF-vdW and r²SCAN+rVV10 are single points on those, with all lengths scaled to each one's own lattice. The face is an ideal one, in a small cell with no other defect, and energies are electronic unless they say otherwise. The slab is Al24Ir24, 10.8 Å thick with its lowest 16 atoms held, in a cell of 0.51 nm² by 24.1 Å. Its k-mesh is 3×3 for structures and 5×5 for energies, which are extrapolated from a Gaussian smearing of 0.2 eV, and have a dipole correction. The slab's runs have no spin, and each state was tested for a magnet from one start in rev-vdW-DF2. Against rev-vdW-DF2's, lengths are +0.8% in RPBE, +0.5% in BEEF-vdW, -0.5% in r²SCAN+rVV10. A depth is measured from the surface that a ball of radius 4 Å traces as it rolls over the film's nuclei. An atom is on the face where that is negative, shallow down to 2.15 Å, and deep from there to 4.3 Å.", "search": "PET-MAD relaxed 124 starts of the atom, on the face and under it, and found 13 minima that leave the other atoms on their sites. DFT relaxed the lowest few of each zone, and also started in up to three shallow holes where PET-MAD has no minimum. A zone's state is the lowest that ended there. Any structure in which whole planes of the film had slid was set aside, even if lower, since these values are for the unfaulted film. PET-MAD then tried 0 bands between near minima, and 0 pushes of the atom. A top is the highest saddle that DFT converged on the lowest route that was found between two states, and was followed down on both sides. A route may begin at any site on the face whose depth is less than −0.8 Å, since moves along the face are taken to be easier. A lower state or route may exist, and a hop this near the face needn't have the bulk's barrier. Last, as a test, each buried state with a film atom over 0.6 Å off its clean site was shaken at random, by about 0.08 Å an atom, and relaxed again. One such shake can miss an unstable state.", "known_errors": ["Our check against measurements, mostly quoted ones, had only lone atoms in pure metals, with no halogen and only two on a lattice site. It added the interstitials' zero-point energies. For the deepest H's energy against the enthalpy of solution in the bulk, in 14 cases (H), rev-vdW-DF2 was off by a mean 0.11 eV (24% of their mean size), and by 21% in the changes between them, which met our mark. The first figure is 42% in RPBE, 52% in BEEF-vdW and 23% in r²SCAN+rVV10. For the face's state against the deepest, beside the enthalpy of segregation, in 15 cases (C, S, Si and H), rev-vdW-DF2 was off by a mean 0.29 eV (23% of their mean size), and by 56% in the changes between them, which missed our mark. The first figure is 25% in RPBE, 25% in BEEF-vdW and 30% in r²SCAN+rVV10. Those on a lattice site were off by 0.70 eV (50%) and 0.75 eV (79%), against measurements that we had marked beforehand as weak.", "For the barriers against measured ones, most of which are of diffusion in the bulk and were set beside the inner hop's, in 15 cases (C, H, N and O), rev-vdW-DF2 was off by a mean 0.24 eV (18% of their mean size), and by 34% in the changes between them, which missed our mark. The first figure is 17% in RPBE, 19% in BEEF-vdW and 19% in r²SCAN+rVV10.", "In random samples, the differences between a case's states and tops moved by a mean 0.01 eV (1% of their mean size) and at most 0.10 eV, in 174 cases, with two more k-points each way in rev-vdW-DF2. Lone atoms' formation energies then moved by a mean 0.01 eV (1% of their mean size) and at most 0.14 eV, in 171 cases. The Bader charges' grid wasn't tested.", "Our DFT code, a second code with its own datasets, differed on the energies between states and tops by a mean 0.02 eV (1% of their mean size) and at most 0.14 eV, in 122 cases, and in r²SCAN+rVV10 by a mean 0.02 eV (1% of their mean size) and at most 0.15 eV, in 122 cases. It didn't repeat the formation energies.", "On lattice sites, a larger slab moved those differences in rev-vdW-DF2 by a mean 0.11 eV (13% of their mean size) and at most 0.53 eV, in 18 cases, and the formation energies by a mean 0.09 eV (5% of their mean size) and at most 0.59 eV, in 20 cases.", "Between the atoms, a larger slab moved those differences in rev-vdW-DF2 by a mean 0.08 eV (4% of their mean size) and at most 0.37 eV, in 9 cases, and the formation energies by a mean 0.05 eV (4% of their mean size) and at most 0.20 eV, in 9 cases.", "With three times the starts, on the same potential, 1 of 119 states and 1 of 15 tops were new or over 0.05 eV lower."], "barriers": {"from the face to the shallow state": "None is given, as the shallow state fell when shaken.", "from the shallow state to the deep state": "None is given, as the shallow state fell when shaken."}, "doubts": ["Some of these results are doubtful; see the notes after them."], "notes_on_the_results": {"doubts": ["The state on the face has an imaginary mode, of 108i cm⁻¹, so a lower structure may lie near.", "The shallow state has a whole plane of the film shifted sideways by 0.3 Å, so its energy may depend on the slab's size."]}, "run_times": ["rev-vdW-DF2 single points on a crystal at several volumes in VASP (2 atoms): 395 s on 16 vCPUs (AMD EPYC).", "RPBE single points on a crystal at several volumes in VASP (2 atoms): 24 s on 16 vCPUs (AMD EPYC).", "BEEF-vdW single points on a crystal at several volumes in VASP (2 atoms): 438 s on 16 vCPUs (AMD EPYC).", "r²SCAN+rVV10 single points on a crystal at several volumes in VASP (2 atoms): 107 s on 16 vCPUs (AMD EPYC).", "a search with the learned potential PET-MAD, 4 runs (48 to 49 atoms): 30 to 162 s each on 16 vCPUs (AMD EPYC).", "rev-vdW-DF2 relaxation of a slab in VASP, with the learned potential PET-MAD choosing the steps, 15 runs (48 to 49 atoms): 321 to 1,671 s each on 16 vCPUs (AMD EPYC, Intel Xeon).", "rev-vdW-DF2 single point on a slab in VASP, with Bader's charges by critic2, 7 runs (48 to 49 atoms): 316 to 418 s each on 16 vCPUs (AMD EPYC).", "RPBE, BEEF-vdW and r²SCAN+rVV10 single points on a slab in VASP, 5 runs (48 to 49 atoms): 940 to 1,740 s each on 16 vCPUs (AMD EPYC, Intel Xeon).", "rev-vdW-DF2 test for spin in VASP (48 atoms): 706 s on 16 vCPUs (AMD EPYC).", "rev-vdW-DF2 test for spin, force constants of a guest, and single point without it in VASP, 4 runs (49 atoms): 1,068 to 1,587 s each on 16 vCPUs (AMD EPYC).", "rev-vdW-DF2 band between two minima in VASP, with the learned potential PET-MAD choosing the steps, 2 runs (49 atoms): 2,195 to 2,999 s each on 32 vCPUs (AMD EPYC).", "rev-vdW-DF2 relaxation of a molecule, and its single points in four functionals, in VASP, 2 runs (2 atoms): 132 to 278 s each on 16 vCPUs (AMD EPYC, Intel Xeon)."]}